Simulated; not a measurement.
{"formula": "CaAgScF6", "space_group": "P4_2nm", "property": "band gap under pressure", "method": {"name": "r²SCAN, from cells of slightly less and more volume with the shape and atoms relaxed, at 0 K", "program": "dft", "known_error": "In our tests of r²SCAN on nine mostly stiff crystals without moments, the gap's dE/d ln V was on average 1.0 eV from the measured one and its dE/dP 7 meV per GPa, though a soft crystal's error per GPa can be many times that."}, "notes": ["The remaining notes are on the crystal's structure and ground state.", "r²SCAN puts Cu's and Ag's filled d levels too high, so such a compound's gap is typically 1 to 2 eV too narrow, and can close."], "caution": "Some of these results are doubtful; see the notes after them.", "values": {"gap_slope_with_pressure_meV_per_GPa": -17.6, "gap_slope_with_log_volume_eV": 1.23, "least_direct_gap_slope_with_log_volume_eV": 1.12, "hydrostatic_bulk_modulus_GPa": 69.8}, "structure": {"cell": {"a": 5.17, "c": 10.36}, "sites": [["Ag", "2a", 0, 0, 0], ["Ca", "2a", 0, 0, 0.3291], ["Sc", "2a", 0, 0, 0.6652], ["F", "4c", 0.1759, 0.1759, 0.5127], ["F", "4c", 0.196, 0.196, 0.8029], ["F", "4c", 0.2245, 0.2245, 0.1786]], "relaxed_in": "r²SCAN", "starting_structure": "a calculated one from the Alexandria database"}, "ground_state": {"method": "r²SCAN", "program": "dft", "energy_above_hull_meV_per_atom": 41, "band_gap_eV": 3.61, "magnetic_order": "none"}, "notes_on_the_results": {"notes": ["With 2% less and more volume (steps of 0.02 in ln V), and the shape and atoms relaxed, the pressure changes by +1.46 and −1.33 GPa, which is a bulk modulus of 69.8 GPa. Each 1% of volume changes a by 0.41% and c by 0.18%.", "The r²SCAN gap changes by −25 meV when squeezed and by +24 meV when stretched, so dE/d ln V is 1.23 eV and dE/dP is −17.6 meV per GPa.", "The least direct gap changes by −22 meV when squeezed and by +22 meV when stretched, so its dE/d ln V is 1.12 eV and its dE/dP is −16.0 meV per GPa.", "Its elastic constants give a hydrostatic bulk modulus of 65.2 GPa instead, so the modulus and any slopes are rough."]}, "run_times": {"this_property": ["r²SCAN relaxation in a fixed cell, 5 runs (18 atoms, 150 k-points): from 15 s (2 steps) to 33 s (4 steps) on 16 vCPUs (Intel Xeon), summing to 1.7 min.", "r²SCAN single point with band energies, 3 runs (18 atoms, bands at 16 k-points): from 31 s (36 k-points) to 35 s (75 k-points) on 4 vCPUs (Intel Xeon), summing to 1.7 min.", "Together these used 34 vCPU-minutes."]}}